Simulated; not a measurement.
{"property": "how strain changes a hop's barrier", "host": "zinc-blende GaAs", "formula": "GaAs", "defect": "an interstitial Ar", "symbol": "Ar_i", "method": "Plane-wave PAW DFT, in a supercell of 256 sites with one k-point away from Γ, Gaussian smearing of 0.01 eV and no symmetry, at 0 K and without vibrations, dispersion or spin–orbit coupling. The starts are the lowest form and the highest saddle of the lowest path for long-range travel that a search with elastic bands had found in r²SCAN, without strain and with an older build. r²SCAN relaxed the atoms to 0.005 eV/Å without strain, and to 0.01 at each strain of the series. The saddle, to twice those forces, came from a minimum-mode search that tested its curvature and order once but not its ends, and was mostly followed by relaxations across that mode and our own Newton steps along it. HSE06 and PBEsol each moved the atoms again, without strain. Each method has its own lattice and elastic constants, and its cutoff's middle is 450 eV in r²SCAN, 390 eV in HSE06 and 390 eV in PBEsol. Each relaxed cell was searched for lower electronic states. A strained one starts from the unstrained structure and magnetic order, so another form may come lower under strain. Dipoles come from the stress less the perfect supercell's, averaged over the defect's own symmetry.", "known_error": "This kind missed its check against measurements. The main methods missed five measured migration volumes, all small, by 93% of their mean size on average. Only one was in a host with a gap, germanium, where r²SCAN has the right sign but over twice the size. No saddle's anisotropy was checked. A migration volume can depend on the supercell's size, mostly in oxides and Ge. In r²SCAN a larger supercell changed 13 of 77 migration volumes by over 10% and 0.5 Å³, with a median of 19% among those. Ten of them were among the 32 in oxides, and two among the five in Ge.", "definitions": "Strain and stress are positive in tension. The conventional cell's a lies along x and its b in the plane of x and y, and tensors are listed as xx, yy, zz, yz, xz and xy. The elastic dipole is minus the formation energy's slope in the strain, with the atoms' chemical potentials fixed. The relaxation volume is that energy's slope in the pressure, where 1 Å³ is 6.24 meV/GPa. It's the crystal's change of volume at a fixed number of sites. An atom's listed neighbours are only its nearest, and may leave out bonds that are over about a tenth longer. The barrier is the saddle's energy over the lowest form's, which needn't lie beside it, and leaves out the defect's formation. The migration dipole is the saddle's less the mean over the lowest form's orientations, and a positive migration volume means that pressure raises the barrier. Under biaxial strain the crystal is a film on the named plane with a free face, and under uniaxial stress a bar along the named direction with free sides, both by linear elasticity. Slopes are for the printed orientation under each equivalent plane or direction. The series takes at each sign the one that lowers the energy most, as if the defect could turn, and does so for the form and the saddle separately, so it gives the easiest copy of this hop, which needn't be enough for long-range travel. The barrier's slopes hold only while a strain splits the lowest form's orientations by less than kT.", "notes": ["This charge needn't be the stable one at a given Fermi level."], "host_crystal": {"space_group": "F-43m", "a_b_c_Å": {"r²SCAN": [5.668, 5.668, 5.668], "HSE06": [5.684, 5.684, 5.684], "PBEsol": [5.659, 5.659, 5.659]}, "volume_per_atom_Å3": {"r²SCAN": 22.76, "HSE06": 22.95, "PBEsol": 22.66}, "bulk_modulus_GPa": {"r²SCAN": 72, "HSE06": 72, "PBEsol": 69}, "elastic_constants_in_r²SCAN_GPa": {"C11": 117, "C12": 50, "C44": 60}, "band_gap_eV": {"r²SCAN": 0.96, "HSE06": 1.28, "PBEsol": 0.43}, "gap_under_pressure_meV_per_GPa": {"r²SCAN": 110.7, "HSE06": 117.0, "PBEsol": 107.0}}, "lowest_form": {"charge": 0, "net_spin_μB": 0, "structure_in_r²SCAN": {"point_group_within_0.04_Å": "-43m", "in_words": "One Ar lies between the sites, with 4 Ga at 2.64 to 2.65 Å and 6 As at 2.94 Å.", "nearest_atoms_Å": ["Ar 0.00 0.00 0.00", "Ga -1.53 -1.53 -1.53", "Ga 1.53 1.53 -1.53", "Ga 1.53 -1.53 1.53", "Ga -1.53 1.53 1.53", "As 0.00 0.00 2.94", "As 0.00 0.00 -2.94", "As 0.00 -2.94 0.00", "As 2.94 0.00 0.00", "As -2.94 0.00 0.00", "As 0.00 2.94 0.00"]}, "Bader_charges_and_volumes_in_r²SCAN": "Ar -0.16 e and 16.7 Å³; the perfect host's As -0.77 e and 28.9 Å³; the perfect host's Ga +0.77 e and 16.6 Å³", "elastic_dipole_eV": {"r²SCAN": [13.0, 13.0, 13.0, 0.0, 0.0, 0.0], "HSE06": [12.5, 12.5, 12.5, 0.0, 0.0, 0.0], "PBEsol": [11.9, 11.9, 11.9, 0.0, 0.0, 0.0]}, "relaxation_volume_Å3": {"r²SCAN": 28.8, "HSE06": 27.9, "PBEsol": 27.4}}, "saddle": {"charge": 0, "net_spin_μB": 0, "structure_in_r²SCAN": {"point_group_within_0.04_Å": "m", "in_words": "One Ar lies between the sites, with 1 Ga at 2.55 Å, 1 Ga at 2.72 Å, 2 Ga at 2.91 Å and 3 As at 2.92 to 2.99 Å. One Ga has 3 As at 2.38 to 2.48 Å and 1 Ar at 2.55 Å, and lies 0.90 Å from a site of Ga, which in the perfect crystal has 4 neighbours at a mean 2.45 Å. The host's other largest moves are As by 0.83 Å and Ga by 0.32 Å.", "nearest_atoms_Å": ["Ga 0.18 0.89 -0.89", "Ar -0.18 -0.89 0.89", "As 2.14 1.85 -1.85", "As -0.92 -1.03 -2.00", "As -0.92 2.00 1.03", "Ga 0.80 -2.69 2.69", "Ga -2.22 -2.52 -0.39", "Ga -2.22 0.39 2.52", "As 2.60 -1.52 1.52"]}, "Bader_charges_and_volumes_in_r²SCAN": "Ar -0.13 e and 19.0 Å³; Ga +0.76 e and 17.8 Å³", "elastic_dipole_eV": {"r²SCAN": [14.8, 15.4, 15.4, -3.6, 4.6, -4.6], "HSE06": [14.2, 15.0, 15.0, -3.7, 4.4, -4.4], "PBEsol": [13.6, 14.2, 14.2, -3.0, 3.7, -3.7]}, "relaxation_volume_Å3": {"r²SCAN": 33.6, "HSE06": 32.7, "PBEsol": 32.3}}, "hop": {"largest_moves_between_its_ends": "Ar by (1.6, 0.5, -0.4) Å, As by (0.8, -0.9, 0.9) Å and Ga by (-0.7, 0.5, -0.5) Å", "barrier_eV": {"r²SCAN": 1.01, "HSE06": 1.03, "PBEsol": 0.94}, "migration_dipole_eV": {"r²SCAN": [1.7, 2.4, 2.4, -3.6, 4.6, -4.6], "HSE06": [1.6, 2.5, 2.5, -3.7, 4.4, -4.4], "PBEsol": [1.7, 2.3, 2.3, -3.0, 3.7, -3.7]}, "migration_volume_Å3": {"r²SCAN": 4.8, "HSE06": 4.9, "PBEsol": 4.9}, "slopes_of_the_barrier": {"meV_per_%_of_biaxial_strain": {"(0 0 1), (0 1 0)": {"r²SCAN": -21, "HSE06": -20, "PBEsol": -20}, "(1 0 0)": {"r²SCAN": -33, "HSE06": -35, "PBEsol": -30}}, "meV_per_%_of_strain_under_uniaxial_stress": {"[1 1 0], [1 0 -1]": {"r²SCAN": 36, "HSE06": 35, "PBEsol": 28}, "[1 -1 0], [1 0 1]": {"r²SCAN": -57, "HSE06": -55, "PBEsol": -47}, "[0 1 1]": {"r²SCAN": 21, "HSE06": 20, "PBEsol": 15}, "[0 1 -1]": {"r²SCAN": -53, "HSE06": -55, "PBEsol": -45}}}, "classical_rates_with_an_assumed_prefactor_of_1e13_per_s": {"at_400_°C": {"log10_of_hops_per_s": {"r²SCAN": 5.5, "HSE06": 5.3, "PBEsol": 5.9}, "factor_at_1_GPa_of_pressure": {"r²SCAN": 0.6, "HSE06": 0.59, "PBEsol": 0.59}, "range_of_the_methods_in_decades": 0.7}}}, "agreement_of_the_methods": "Each of the defect's volumes and slopes has 3 methods. Of the 9 that aren't close to zero, they agree on every sign, and their range is a median 14% of the largest size.", "series_in_r²SCAN": {"hydrostatic_pressure": {"volume_change_%": [-1.5, 0.0, 1.5], "pressure_GPa": [1.13, 0.0, -1.05], "lowest_form": {"change_in_formation_energy_meV": [199, 0, -192], "mean_distance_from_Ar_to_its_4_nearest_Ga_Å": [2.631, 2.644, 2.657]}, "saddle": {"change_in_formation_energy_meV": [231, 0, -225], "mean_distance_from_Ar_to_its_2_nearest_Ga_Å": [2.621, 2.635, 2.648]}, "barrier_eV": [1.038, 1.006, 0.973]}, "biaxial_strain_on_(0 0 1)_unless_another_is_named": {"strain_%": [-2.0, -1.0, 0.0, 1.0, 2.0], "stress_GPa": [-2.68, -1.29, 0.0, 1.2, 2.31], "volume_change_per_unit_strain": 1.15, "lowest_form": {"change_in_formation_energy_meV": [315, 153, 0, -145, -283], "mean_distance_from_Ar_to_its_4_nearest_Ga_Å": [2.625, 2.635, 2.644, 2.654, 2.665]}, "saddle": {"plane": ["(0 0 1)", "(0 0 1)", null, "(1 0 0)", "(1 0 0)"], "change_in_formation_energy_meV": [342, 170, 0, -184, -373], "mean_distance_from_Ar_to_its_2_nearest_Ga_Å": [2.624, 2.629, 2.635, 2.654, 2.675]}, "barrier_eV": [1.033, 1.023, 1.006, 0.967, 0.916]}, "uniaxial_stress_along_[1 1 0]_unless_another_is_named": {"strain_%": [-1.0, 0.0, 1.0], "stress_GPa": [-1.26, 0.0, 1.19], "volume_change_per_unit_strain": 0.56, "lowest_form": {"change_in_formation_energy_meV": [73, 0, -73], "mean_distance_from_Ar_to_its_4_nearest_Ga_Å": [2.64, 2.644, 2.649]}, "saddle": {"direction": ["[1 1 0]", null, "[1 -1 0]"], "change_in_formation_energy_meV": [35, 0, -134], "mean_distance_from_Ar_to_its_2_nearest_Ga_Å": [2.632, 2.635, 2.639]}, "barrier_eV": [0.968, 1.006, 0.946]}}, "run_times": ["r²SCAN relaxation and search for lower states of the perfect supercell, in the DFT code (256 atoms): 281 s on 32 vCPUs (AMD EPYC).", "r²SCAN relaxation and search for lower states, in the DFT code (257 atoms): 460 s on 32 vCPUs (AMD EPYC 9755).", "r²SCAN relaxations and searches for lower states under strain of the perfect supercell, in the DFT code, 5 runs (256 atoms): 476 to 838 s each on 32 vCPUs (AMD EPYC).", "r²SCAN relaxations and searches for lower states under strain, in the DFT code (257 atoms): 3,401 s on 32 vCPUs (AMD EPYC 9755).", "r²SCAN saddle search and search for lower states, in the DFT code (257 atoms): 2,303 s on 32 vCPUs (AMD EPYC 9755).", "r²SCAN saddle searches and searches for lower states under strain, in the DFT code (257 atoms): 4,263 s on 32 vCPUs (AMD EPYC 9755).", "HSE06 relaxation and search for lower states of the perfect supercell, in the DFT code (256 atoms): 90 s on one H200.", "HSE06 relaxation and search for lower states, in the DFT code (257 atoms): 87 s on one H100.", "HSE06 saddle search and search for lower states, in the DFT code (257 atoms): 95 s on one H100.", "PBEsol relaxation and search for lower states of the perfect supercell, in the DFT code (256 atoms): 171 s on 32 vCPUs (AMD EPYC).", "PBEsol relaxation and search for lower states, in the DFT code (257 atoms): 325 s on 32 vCPUs (AMD EPYC 9755).", "PBEsol saddle search and search for lower states, in the DFT code (257 atoms): 505 s on 32 vCPUs (AMD EPYC 9755)."]}